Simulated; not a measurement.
{"formula": "H4B2O4", "space_group": "P2_1/c", "property": "relaxed structure and ground state", "method": {"name": "r²SCAN+rVV10", "program": "dft", "in_general": "The crystal is relaxed with density functional theory in a plane-wave PAW code, using r²SCAN+rVV10, with spin. That is r²SCAN, a meta-GGA functional, with the nonlocal rVV10 term for dispersion forces. DFT starts from a learned potential's guess (PET-MAD or PET-OMat) where that lies near the starting structure, and from the starting structure too where the guess goes far. A few collinear magnetic orders are tried wherever a moment survives, and the relaxation keeps the starting symmetry unless such an order lowers it. All this is at 0 K, for perfectly ordered crystals, without zero-point energy, spin–orbit coupling or a Hubbard U."}, "notes": ["Its formula, as written here, counts as 2 formula units."], "values": {"volume_Å3_per_atom": 8.38, "density_g_per_cm3": 1.78, "formation_energy_eV_per_atom": -1.444, "cohesive_energy_eV_per_atom": 4.78, "band_gap_eV": 5.17, "least_direct_gap_eV": 5.19, "magnetic_order": "none"}, "structure": {"cell": {"a": 7.065, "b": 7.616, "c": 6.786, "beta": 113.33}, "sites": [["H", "4e", 0.0671, 0.2006, 0.0598], ["H", "4e", 0.2038, 0.5655, 0.6979], ["H", "4e", 0.3318, 0.6195, 0.3494], ["H", "4e", 0.3795, 0.1602, 0.8818], ["B", "4e", 0.0787, 0.5767, 0.0863], ["B", "4e", 0.4249, 0.0823, 0.4221], ["O", "4e", 0.0525, 0.7453, 0.5624], ["O", "4e", 0.2474, 0.0556, 0.2429], ["O", "4e", 0.2478, 0.5224, 0.2607], ["O", "4e", 0.4785, 0.2465, 0.9762]], "relaxed_in": "r²SCAN+rVV10", "starting_structure": "a measured one from the Crystallography Open Database", "before_relaxation": {"space_group": "P2_1/c", "cell": {"a": 7.409, "b": 7.666, "c": 7.042, "beta": 116.04}, "sites": [["H", "4e", 0.048, 0.211, 0.042], ["H", "4e", 0.208, 0.546, 0.708], ["H", "4e", 0.328, 0.605, 0.334], ["H", "4e", 0.392, 0.176, 0.901], ["B", "4e", 0.08, 0.5763, 0.0839], ["B", "4e", 0.4235, 0.0816, 0.4243], ["O", "4e", 0.0537, 0.7468, 0.5591], ["O", "4e", 0.2462, 0.0551, 0.2479], ["O", "4e", 0.2498, 0.5226, 0.2543], ["O", "4e", 0.4758, 0.2485, 0.9797]]}}, "measured": ["Measured at an unlisted temperature: a = 7.409 Å, b = 7.666 Å, c = 7.042 Å and β = 116.04° (Baber et al., New Journal of Chemistry, 2003; COD 7050579). The relaxed volume is 6.7% smaller. In the measured cell, the relaxed fractional coordinates put every atom but H within 0.06 Å of its measured place, and every H within 0.18 Å. A measured place of H is often rough, above all where it was found with X-rays, which hardly see H and put it too near the atom that it is bonded to."], "notes_on_the_results": {"notes": ["Relaxed H₄B₂O₄ (its formula unit is taken as H₂BO₂): space group P2_1/c, 40 atoms in the primitive cell, 8.38 Å³ per atom, 1.78 g/cm³", "Neighbours: H1 and H2 have 1 O at 0.98 Å, and face 1 O at 1.76 to 1.77 Å (O–H···O 161 to 162°). H3 and H4 have 1 O at 0.99 Å, and face 1 O at 1.69 to 1.70 Å (O–H···O 166°). B1 and B2 have 2 O at 1.37 Å (116° apart) and 1 B at 1.71 to 1.72 Å. O1, O2, O3 and O4 have 1 H at 0.98 to 0.99 Å and 1 B at 1.37 Å.", "The strongest bonds, judged by their lengths, form separate H₄B₂O₄ groups, and the shortest contact between those is H–O at 1.69 Å. Between atoms other than H it is O–O at 2.66 Å.", "DFT ends in this structure both from the starting structure and from a learned potential's guess.", "Formation energy: −1.444 eV per atom, from H₂ molecules, α-rhombohedral B (space group R-3m) and O₂ molecules.", "Cohesive energy: 4.78 eV per atom, from free atoms. The elements' own are H 2.34, B 6.30, O 2.85.", "Magnetism: no moments survive from a start with parallel spins.", "Band gap (r²SCAN+rVV10): 5.17 eV, indirect, from a point near k = (0.17, 0, −0.38) to Γ. The least direct gap is 5.19 eV, at Γ. Here k is in the reciprocal axes of the conventional cell."]}, "run_times": {"this_calculation": ["The learned potential PET-MAD, first guess at the structure, which DFT may not use (40 atoms): 18 s on 4 vCPUs (AMD EPYC).", "r²SCAN+rVV10 single point, 2 runs (40 atoms, 36 k-points, spin-polarised): 5 s each on 16 vCPUs (AMD EPYC).", "r²SCAN+rVV10 relaxation, 4 runs (40 atoms): from 5 s (16 k-points, 8 steps) to 10 s (120 k-points, 2 steps) on 16 vCPUs (AMD EPYC), summing to 29 s.", "r²SCAN+rVV10 single point with band energies, 2 runs (40 atoms, 36 k-points): 5 s (bands at 15 k-points) and 8 s (bands at 89 k-points) on 16 vCPUs (AMD EPYC).", "Together these used 15 vCPU-minutes."]}}